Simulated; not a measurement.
{"formula": "Y3ScS6", "space_group": "P2_1/m", "property": "spin–orbit splittings at the band edges", "method": {"name": "r²SCAN with spin–orbit coupling", "program": "dft", "known_error": "In our tests on 11 semiconductors with no atom heavier than tellurium, r²SCAN's split-off energies were typically 5% under the measured ones (in Carrier and Wei, arXiv:cond-mat/0403409), while its gaps are usually too narrow, and its spin splittings have had only one test against measurement (Sakano et al., arXiv:1205.3005)."}, "notes": ["The bands, and so the gap, were made self-consistent with spin–orbit coupling, with no atom moved.", "The crystal has an inversion, which with time reversal keeps every level twofold, so no band's spins are split.", "The remaining notes are on the crystal's structure and ground state.", "The gap in r²SCAN is typically 20 to 30% too narrow, by our tests."], "values": {"r²SCAN_gap_without_the_coupling_eV": 1.33, "r²SCAN_gap_with_the_coupling_eV": 1.32, "valence_top_at": "Γ", "conduction_bottom_at": "Γ", "valence_spin_splitting_meV": 0, "valence_spin_splitting_coefficient_α_eV_Å": 0, "conduction_spin_splitting_meV": 0, "conduction_spin_splitting_coefficient_α_eV_Å": 0}, "structure": {"cell": {"a": 10.799, "b": 3.874, "c": 11.169, "beta": 108.26}, "sites": [["Y", "2e", 0.0471, 0.25, 0.1974], ["Y", "2e", 0.4388, 0.25, 0.3343], ["Y", "2e", 0.6845, 0.25, 0.0089], ["Sc", "2e", 0.1538, 0.25, 0.5825], ["S", "2e", 0.1107, 0.25, 0.9585], ["S", "2e", 0.3858, 0.25, 0.56], ["S", "2e", 0.4787, 0.25, 0.1131], ["S", "2e", 0.7447, 0.25, 0.7752], ["S", "2e", 0.8099, 0.25, 0.2633], ["S", "2e", 0.92, 0.25, 0.5908]], "relaxed_in": "r²SCAN", "starting_structure": "a guess, made by putting other elements into another crystal's structure, and relaxing or resizing it with learned potentials"}, "ground_state": {"method": "r²SCAN", "program": "dft", "energy_above_hull_meV_per_atom": 12, "magnetic_order": "none"}, "notes_on_the_results": {"notes": ["Without the coupling, neither edge is a threefold level that lies clear of the other bands, so no split-off energy is given."]}, "run_times": {"this_property": ["r²SCAN+SOC single point with band energies (20 atoms, 24 k-points, with a search for the band edges over many further k-points): 26 s on 16 vCPUs (AMD EPYC)."]}}